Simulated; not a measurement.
{"formula": "Cs2NaCdAs2", "space_group": "Ibam", "property": "relaxed structure and formation energy", "method": {"name": "r²SCAN+rVV10", "program": "dft", "known_error": "On compounds with a large volume per atom in our tests, it missed measured formation enthalpies by 0.06 eV per atom and volumes by 1.7% on average. Its competing phases and elements may have used any of our builds. Put on one zero, their energies agreed within 0.13 meV per atom in nine of ten, but about one magnetic run in fifty ended in another state."}, "notes": ["A learned potential took the relaxation's first steps, and DFT finished it. No distortion of lower symmetry was looked for, except any that an order of spins or orbitals brings, so the crystal may be unstable against one.", "The hull is built from a list of measured and predicted phases of these elements, in the same method. Most of those were relaxed by a learned potential and then loosely by DFT, which in a few left the potential's cell as it was.", "The states at the Fermi level are averaged over about 0.1 eV.", "The formation energy is relative to bcc Cs, bcc Na, hcp Cd and grey As.", "Our list of phases has no other structure of this formula, so none was compared."], "caution": "Some of these results are doubtful; see the notes after them.", "values": {"formation_energy_eV_per_atom": -0.517, "energy_above_hull_meV_per_atom": 56, "cohesive_energy_eV_per_atom": 2.21, "band_gap_eV": 0.0, "states_at_fermi_level_per_eV_per_atom": 0.5, "unenhanced_sommerfeld_coefficient_mJ_per_K2_per_mol_of_atoms": 1.19, "density_g_per_cm3": 4.67, "volume_Å3_per_atom": 32.66, "magnetic_order": "ferromagnetic", "kind_of_order_is_decided_in_this_method": false, "net_moment_μB_per_formula_unit": 0.77, "dimensions_of_bonding": 3, "is_polar": false, "nearest_neighbours_Å": {"Cd–As": 2.75, "Na–As": 2.98, "Cs–As": 3.64}, "neighbours": {"Cs": "5 As at 3.64 to 3.85 Å, 2 Na at 3.73 Å and 2 Cd at 3.80 Å [1 more As at 4.36 Å]", "Na": "4 As at 2.98 Å, 2 Na at 3.43 Å and 2 Cd at 3.49 Å [NaAs₄ tetrahedron, angles 99 to 120°]", "Cd": "4 As at 2.75 Å, 2 Cd at 3.43 Å and 2 Na at 3.49 Å [CdAs₄ tetrahedron, angles 103 to 115°]", "As": "2 Cd at 2.75 Å, 2 Na at 2.98 Å and 5 Cs at 3.64 to 3.85 Å"}, "lowest_mixture_of_other_formulas": [{"formula": "CsCdAs", "space_group": "P4/nmm", "share_of_atoms": 0.452, "formation_energy_eV_per_atom": -0.568, "structure_is_by_analogy": true}, {"formula": "Na3As", "space_group": "P6_3/mmc", "share_of_atoms": 0.222, "formation_energy_eV_per_atom": -0.544, "structure_is_from": "the Materials Project"}, {"formula": "Cs5As4", "space_group": "C2/m", "share_of_atoms": 0.214, "formation_energy_eV_per_atom": -0.624, "structure_is_by_analogy": true}, {"formula": "Cs4CdAs2", "space_group": "R-3m", "share_of_atoms": 0.111, "formation_energy_eV_per_atom": -0.556, "structure_is_by_analogy": true}], "energy_above_that_mixture_meV_per_atom": 56}, "structure": {"cell": {"a": 6.974, "b": 16.37, "c": 6.866}, "sites": [["Cs", "8j", 0.2381, 0.1748, 0], ["Na", "4a", 0, 0, 0.25], ["Cd", "4b", 0.5, 0, 0.25], ["As", "8j", 0.2219, 0.4093, 0]], "relaxed_in": "r²SCAN+rVV10", "before_relaxation": {"source": "a calculated one from the Alexandria database", "space_group": "Ibam", "cell": {"a": 7.091, "b": 16.864, "c": 6.983}, "sites": [["Cs", "8j", 0.241, 0.1713, 0], ["Na", "4a", 0, 0, 0.25], ["Cd", "4b", 0.5, 0, 0.25], ["As", "8j", 0.221, 0.41, 0]]}}, "notes_on_the_results": {"notes": ["Through its 4 As, Na shares edges with 2 Na and 2 Cd, and corners with 4 Cd. Through its 4 As, Cd shares edges with 2 Na and 2 Cd, and corners with 4 Na. That count leaves out Cs.", "The magnetic order is undecided, since the lowest states are too close to rank with confidence. DFT often gives a metal weak moments that the real one lacks, so this one's may not be real."]}, "run_times": {"relaxation_and_ground_state": ["The learned potential PET-MAD, first guess at the structure, which DFT may not use (12 atoms): 11 s on 4 vCPUs (Intel Xeon).", "r²SCAN+rVV10 single point, 2 runs (12 atoms): 25 s (32 k-points, spin-polarised) and 30 s (75 k-points, light settings) on 4 vCPUs (Intel Xeon).", "r²SCAN+rVV10 single point, 17 runs (spin-polarised): from 7 s (12 atoms, 75 k-points, light settings) to 2.1 min (24 atoms, 64 k-points, light settings) on 16 vCPUs, summing to 8.5 min.", "r²SCAN+rVV10 relaxation (12 atoms, 120 k-points, spin-polarised, 5 steps): 31 s on 16 vCPUs (Intel Xeon).", "r²SCAN+rVV10 single point with band energies, 2 runs (12 atoms, 256 k-points, spin-polarised): 44 s (bands at 8 k-points) and 56 s (bands at 110 k-points) on 16 vCPUs (Intel Xeon).", "Together these used 2.9 vCPU-hours."]}}